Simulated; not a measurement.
{"formula": "Rb2BiPaO6", "space_group": "Fm-3m", "property": "band gap", "method": {"name": "HSE06, without phonons or spin–orbit coupling, but for the values that name the coupling", "program": "dft", "known_error": "In our three tests on gaps that end in an empty f level, HSE06 without spin–orbit coupling lay 0 to 1.1 eV above the measured optical gap."}, "notes": ["The change that spin–orbit coupling makes to the gap is from HSE06 made self-consistent with it.", "The remaining notes are on the crystal's structure and ground state.", "Few compounds of Pa have been made, so a missing competing phase is likelier than usual."], "values": {"band_gap_eV": 2.84, "gap_type": "indirect", "valence_top_at": "L", "conduction_bottom_at": "X", "least_direct_gap_eV": 2.94, "least_direct_gap_at": "X", "band_gap_with_spin_orbit_eV": 2.55, "least_direct_gap_with_spin_orbit_eV": 2.99}, "structure": {"cell": {"a": 8.588}, "sites": [["Rb", "8c", 0.25, 0.25, 0.25], ["Bi", "4a", 0, 0, 0], ["Pa", "4b", 0.5, 0.5, 0.5], ["O", "24e", 0.2477, 0, 0]], "relaxed_in": "r²SCAN", "starting_structure": "a calculated one from the Alexandria database"}, "ground_state": {"method": "r²SCAN", "program": "dft", "energy_above_hull_meV_per_atom": 0, "band_gap_eV": 1.93, "band_gap_with_spin_orbit_eV": 1.69, "magnetic_order": "none"}, "run_times": {"this_property": ["HSE06 single point with band energies, 2 runs (10 atoms): 15 s (3×3×3 k-mesh, bands at 2 k-points) and 20 s (4×4×4 k-mesh, bands at 1 k-point) on 16 vCPUs (AMD EPYC).", "HSE06+SOC single point with band energies (10 atoms, 3×3×3 k-mesh, bands at 2 k-points): 58 s on 16 vCPUs (AMD EPYC).", "Together these used 25 vCPU-minutes."]}}